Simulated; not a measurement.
{"formula": "SnAs", "space_group": "I4mm", "property": "electric field gradients and quadrupole couplings", "method": {"name": "r²SCAN+rVV10", "program": "dft", "known_error": "In our tests on 74 crystals, 83 quadrupole couplings of various elements lay typically 10% from the measured ones, and within 25% four times in five, though small ones can be far off."}, "notes": ["The gradients are for atoms at rest. Vzz is the tensor's principal value of largest size. A coupling is the size of eQVzz/h, for the isotope's tabulated quadrupole moment Q (Stone, IAEA, INDC(NDS)-0833, 2021).", "Spin–orbit coupling is left out, which can move the gradients at and beside Sn. In our tests it moved some heavy elements' by next to nothing, and Bi's in Bi₂Se₃ by over half."], "caution": "Some of these results are doubtful; see the notes after them.", "structure": {"cell": {"a": 3.956, "c": 6.274}, "sites": [["Sn", "2a", 0, 0, 0], ["As", "2a", 0, 0, 0.4295]], "relaxed_in": "r²SCAN+rVV10", "starting_structure": "a calculated one from the Alexandria database"}, "values": {"sites": {"Sn": {"Vzz_1e21_V_per_m2": -3.62, "asymmetry": 0.0}, "As": {"Vzz_1e21_V_per_m2": -5.78, "asymmetry": 0.0, "Vzz_axis": "along c (towards a neighbouring Sn)", "isotope": "75As", "quadrupole_coupling_size_MHz": 43.5, "highest_NQR_line_MHz": 21.7}}}, "ground_state": {"method": "r²SCAN+rVV10", "program": "dft", "energy_above_hull_meV_per_atom": 0, "magnetic_order": "none"}, "notes_on_the_results": {"notes": ["By Löwdin's projections, As's p orbital along the axis of Vzz holds 1.25 electrons, and the two across it 1.17 each on average. These counts move charge from anions to cations, so they compare only between sites with like neighbours, and to about 0.03 electron. In our tests an imbalance of under 0.2 electron followed the gradient poorly.", "At Sn, a coarser mesh of k-points may change the gradient by up to a quarter, or by 0.04 × 10²¹ V/m² where it is small."]}, "run_times": {"this_property": ["r²SCAN+rVV10 single point with electric field gradients (2 atoms, 28×28×28 k-mesh): 11 s on 16 vCPUs (AMD EPYC).", "r²SCAN+rVV10 single point with electric field gradients (2 atoms, 8,192 k-points): 20 s on 4 vCPUs (AMD EPYC).", "r²SCAN+rVV10 single point (2 atoms, 17×17×17 k-mesh): 18 s on 4 vCPUs (AMD EPYC).", "Together these used 5.5 vCPU-minutes."]}}